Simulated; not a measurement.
{"series": "OH replaced by X (0.9 per nm², or 1/9 for each (1×1) cell of the unreconstructed face), on Si(111), with one OH on each top Si atom", "what_changes": "the halogen X", "about": "These values are gathered from the members' own records, and the series may have further members that aren't given here. A pair of members is compared in the methods that have both. The methods disagree on it if two put it in opposite orders, each by more than any stated margin, and it's otherwise too close to tell if one is within that margin. Signs are counted likewise. A percentage is null where the mean size is within the margin. Agreement between methods doesn't show that they're right.", "quantities": [{"quantity": "the mean energy of OH(surface) + HX(g) → X(surface) + H₂O(g), in eV", "methods_and_checks": ["r²SCAN+rVV10, on the lowest structures that a search on learned potentials and DFT's relaxations found. A mean or a change counts from the starting surface. RPBE, rev-vdW-DF2 and HSE06 are single points on the r²SCAN+rVV10 structures and lattice, and of those only rev-vdW-DF2 has dispersion. The cell keeps the untreated lattice, so a modified layer can be strained. Energies have no zero-point, thermal or spin–orbit terms, and none is a barrier. Against measurements, r²SCAN+rVV10 overbound atoms on metals by a mean 12% of their bonds (28% for halogens), where RPBE erred by 5%, and its shifts of levels were off by 38%. Both missed our marks. No binding energy was checked on a semiconductor."], "members": [{"member": "F", "note": "The added atoms lie on the surface, and break none of its back bonds.", "r²SCAN+rVV10": -0.32, "RPBE": -0.37, "rev-vdW-DF2": -0.3, "HSE06": -0.34}, {"member": "Cl", "note": "The added atoms lie on the surface, and break none of its back bonds.", "r²SCAN+rVV10": -0.2, "RPBE": -0.15, "rev-vdW-DF2": -0.21, "HSE06": -0.18}], "agreement": {"margin": 0.03, "all methods": {"on_each_member's_sign": {"agree": 2, "disagree": 0}, "on_each_pair's_order": {"agree": 1, "disagree": 0}}, "RPBE against r²SCAN+rVV10": {"on_each_member's_sign": {"agree": 2, "disagree": 0}, "on_each_pair's_order": {"agree": 1, "disagree": 0}, "mean_difference": 0.0, "mean_absolute_difference_as_percent_of_the_mean_size": 19.2, "mean_absolute_difference_in_changes_between_members_as_percent_of_their_mean_size": 83.3}, "rev-vdW-DF2 against r²SCAN+rVV10": {"on_each_member's_sign": {"agree": 2, "disagree": 0}, "on_each_pair's_order": {"agree": 1, "disagree": 0}, "mean_difference": 0.005, "mean_absolute_difference_as_percent_of_the_mean_size": 5.8, "mean_absolute_difference_in_changes_between_members_as_percent_of_their_mean_size": 25.0}, "HSE06 against r²SCAN+rVV10": {"on_each_member's_sign": {"agree": 2, "disagree": 0}, "on_each_pair's_order": {"agree": 1, "disagree": 0}, "mean_difference": 0.0, "mean_absolute_difference_as_percent_of_the_mean_size": 7.7, "mean_absolute_difference_in_changes_between_members_as_percent_of_their_mean_size": 33.3}}}, {"quantity": "the rise of the vacuum level over the slab's inside, in eV", "methods_and_checks": ["r²SCAN+rVV10, on the lowest structures that a search on learned potentials and DFT's relaxations found. A mean or a change counts from the starting surface. RPBE, rev-vdW-DF2 and HSE06 are single points on the r²SCAN+rVV10 structures and lattice, and of those only rev-vdW-DF2 has dispersion. The cell keeps the untreated lattice, so a modified layer can be strained. Energies have no zero-point, thermal or spin–orbit terms, and none is a barrier. Against measurements, r²SCAN+rVV10 overbound atoms on metals by a mean 12% of their bonds (28% for halogens), where RPBE erred by 5%, and its shifts of levels were off by 38%. Both missed our marks. No binding energy was checked on a semiconductor."], "members": [{"member": "F", "r²SCAN+rVV10": 0.21, "RPBE": 0.2, "rev-vdW-DF2": 0.2, "HSE06": 0.21}, {"member": "Cl", "r²SCAN+rVV10": 0.24, "RPBE": 0.23, "rev-vdW-DF2": 0.22, "HSE06": 0.24}], "agreement": {"margin": 0.03, "all methods": {"on_each_member's_sign": {"agree": 2, "disagree": 0}, "on_each_pair's_order": {"agree": 0, "disagree": 0, "too_close_to_tell": 1}}, "RPBE against r²SCAN+rVV10": {"on_each_member's_sign": {"agree": 2, "disagree": 0}, "on_each_pair's_order": {"agree": 0, "disagree": 0, "too_close_to_tell": 1}, "mean_difference": -0.01, "mean_absolute_difference_as_percent_of_the_mean_size": 4.4, "mean_absolute_difference_in_changes_between_members_as_percent_of_their_mean_size": null}, "rev-vdW-DF2 against r²SCAN+rVV10": {"on_each_member's_sign": {"agree": 2, "disagree": 0}, "on_each_pair's_order": {"agree": 0, "disagree": 0, "too_close_to_tell": 1}, "mean_difference": -0.015, "mean_absolute_difference_as_percent_of_the_mean_size": 6.7, "mean_absolute_difference_in_changes_between_members_as_percent_of_their_mean_size": null}, "HSE06 against r²SCAN+rVV10": {"on_each_member's_sign": {"agree": 2, "disagree": 0}, "on_each_pair's_order": {"agree": 0, "disagree": 0, "too_close_to_tell": 1}, "mean_difference": 0.0, "mean_absolute_difference_as_percent_of_the_mean_size": 0.0, "mean_absolute_difference_in_changes_between_members_as_percent_of_their_mean_size": null}}}, {"quantity": "the energy to take off SiX(g), in eV", "methods_and_checks": ["r²SCAN+rVV10. Each value is one local removal from the lowest structure that a search found, with ligands from within 5 Å. What stays behind was only relaxed, so a value is an upper bound, and can jump by several eV between members with the atom that was within reach and how well its hole heals. All the methods share those structures, so their agreement doesn't make such a jump a trend in etching. None has been checked against a measurement. RPBE, rev-vdW-DF2 and HSE06 are single points on the r²SCAN+rVV10 structures and lattice, and of those only rev-vdW-DF2 has dispersion. The cell keeps the untreated lattice, so a modified layer can be strained. Energies have no zero-point, thermal or spin–orbit terms, and none is a barrier."], "members": [{"member": "F", "note": "Bonds cut: 3 Si–Si. It had 1 of its 1 ligand already. For this product no atom was tried with its neighbours' ligands, which could cost less. Its own record lists a doubt.", "r²SCAN+rVV10": 6.2, "RPBE": 5.09, "rev-vdW-DF2": 5.56, "HSE06": 6.13}, {"member": "Cl", "note": "Bonds cut: 3 Si–Si. It had 1 of its 1 ligand already. For this product no atom was tried with its neighbours' ligands, which could cost less. Its own record lists a doubt.", "r²SCAN+rVV10": 6.31, "RPBE": 5.04, "rev-vdW-DF2": 5.7, "HSE06": 6.15}], "agreement": {"margin": 0.03, "all methods": {"on_each_member's_sign": {"agree": 2, "disagree": 0}, "on_each_pair's_order": {"agree": 0, "disagree": 1}}, "RPBE against r²SCAN+rVV10": {"on_each_member's_sign": {"agree": 2, "disagree": 0}, "on_each_pair's_order": {"agree": 0, "disagree": 1}, "mean_difference": -1.19, "mean_absolute_difference_as_percent_of_the_mean_size": 19.0, "mean_absolute_difference_in_changes_between_members_as_percent_of_their_mean_size": 145.5}, "rev-vdW-DF2 against r²SCAN+rVV10": {"on_each_member's_sign": {"agree": 2, "disagree": 0}, "on_each_pair's_order": {"agree": 1, "disagree": 0}, "mean_difference": -0.625, "mean_absolute_difference_as_percent_of_the_mean_size": 10.0, "mean_absolute_difference_in_changes_between_members_as_percent_of_their_mean_size": 27.3}, "HSE06 against r²SCAN+rVV10": {"on_each_member's_sign": {"agree": 2, "disagree": 0}, "on_each_pair's_order": {"agree": 0, "disagree": 0, "too_close_to_tell": 1}, "mean_difference": -0.115, "mean_absolute_difference_as_percent_of_the_mean_size": 1.8, "mean_absolute_difference_in_changes_between_members_as_percent_of_their_mean_size": 81.8}}}]}